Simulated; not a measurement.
{"formula": "VFeIrAl", "space_group": "F-43m", "property": "Mössbauer parameters", "of": {"nucleus": "193Ir"}, "method": {"name": "r²SCAN", "program": "dft", "known_error": "These runs use the DFT code's usual PAW data, as the ground state did."}, "notes": ["The hyperfine field rests on the calculated magnetic order, leaves out its orbital and dipolar parts, which can be as large, and isn't given as a value. It has hardly been tested at this nucleus, and may be several times off.", "Spin–orbit coupling is left out, which can move the gradients at and beside Ir. In our tests it moved some heavy elements' by next to nothing, and Bi's in Bi₂Se₃ by over half.", "The gradients are those of the magnetic state, whose order, uneven filling of the orbitals or slight distortion can give a site a gradient or an asymmetry that the structure's symmetry forbids.", "The remaining notes are on the crystal's structure and ground state.", "r²SCAN puts the magnetic metals Cr, Fe and Co too low in energy beside many of their compounds, so one that has been made can seem unstable, most of all where that element is among its competing phases.", "r²SCAN can give a metal moments that are too large, or that the real one lacks, and can choose the wrong order."], "caution": "The crystal's structure or ground state is in some doubt; see the notes after the results.", "values": {"sites": {"Ir": {"isomer_shift_mm_per_s": 1.26, "quadrupole_splitting_mm_per_s": -0.17, "Vzz_1e21_V_per_m2": -1.12, "asymmetry": 0, "Vzz_axis": "along ⟨100⟩", "contact_hyperfine_field_T": null}}}, "structure": {"cell": {"a": 5.926}, "sites": [["V", "4a", 0, 0, 0], ["Fe", "4c", 0.25, 0.25, 0.25], ["Ir", "4d", 0.75, 0.75, 0.75], ["Al", "4b", 0.5, 0.5, 0.5]], "relaxed_in": "r²SCAN", "starting_structure": "a calculated one from the Open Quantum Materials Database"}, "ground_state": {"method": "r²SCAN", "program": "dft", "energy_above_hull_meV_per_atom": 36, "magnetic_order": "antiferromagnetic"}, "notes_on_the_results": {"notes": ["The parameters are for atoms at rest. Velocities are for the γ ray of 73 keV. The splitting has the sign of eQVzz, for the ground level's tabulated quadrupole moment Q of +751 mb (Stone, IAEA, INDC(NDS)-0833, 2021).", "At Ir the calculation gives a contact hyperfine field of size 3.0 T.", "By Löwdin's projections in the DFT code, Ir's d orbitals hold 8.05 electrons, and dxy + dx²−y² − (dxz + dyz)/2 − dz² is −0.02, with z along the axis of Vzz. These counts move charge from anions to cations, so they compare only between sites with like neighbours, and to about 0.03 electron. A positive imbalance makes Vzz more positive, but uneven p orbitals, which aren't counted, often outweigh it.", "The isomer shift is against Ir metal, from the density at the nucleus by a straight line that is fitted to the measured shifts of 7 sites. So few sites make the known error itself unsure, and five of them are complex ions, which we calculated in salts of our own choice.", "The structure's symmetry would allow no gradient at Ir, but the magnetic order, or a distortion too slight to be shown, breaks that symmetry.", "The remaining notes are on the crystal's structure and ground state.", "In its magnetic order, a distortion strains the crystal by up to 1.1%, which is averaged out in the structure that is given."]}, "run_times": {"this_property": ["r²SCAN single point with electric field gradients (8 atoms, 3,872 k-points, spin-polarised): 3.1 min on 4 vCPUs (Intel Xeon).", "r²SCAN single point with electric field gradients on a coarser k-mesh as a check (8 atoms, 1,694 k-points, spin-polarised): 3.6 min on 4 vCPUs (Intel Xeon).", "r²SCAN single point (8 atoms, 864 k-points, spin-polarised): 2.3 min on 4 vCPUs (AMD EPYC).", "Together these used 36 vCPU-minutes."]}}